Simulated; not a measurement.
{"formula": "HgMo6S8", "space_group": "R-3", "property": "surface energy and work function", "of": {"face": "(0 1 -1 2)", "termination": "S, with S at 0.28 Å and Mo at 0.82 Å beneath it as cut"}, "method": {"name": "r²SCAN on a slab", "program": "dft", "known_error": "In our r²SCAN tests, work functions were 0.2 eV too low on average and up to 0.7 (37 faces of 16 crystals), and five elements' mean surface energies within 21% of measurement; compounds' are untested."}, "notes": ["The surface stress is rough: in our test on one face of a metal, it went from 0.8 to 1.9 N/m with the mesh and the thickness.", "The cut isn't flat, but goes round some atoms.", "The cut breaks 6.4 Mo–S (2.50 Å), 3.2 Hg–S (2.41 Å) and 3.2 Mo–Mo (3.29 Å) bonds per nm², for the two new faces together.", "The slab is bare and stoichiometric. A learned potential (PET-OMat) chose its cut and starting positions, from which r²SCAN relaxed it. A reconstruction may have been missed, and no other thickness was tried.", "The values leave out spin–orbit coupling."], "caution": "Some of these results are doubtful; see the notes after them.", "values": {"surface_energy_J_per_m2": 0.49, "work_function_eV": 5.22, "tensile_surface_stress_averaged_over_directions_N_per_m": 0.0, "outer_atoms_move_out_from_slab_middle_A": {"S": 0.07}}, "structure": {"cell": {"a": 9.528, "c": 10.709}, "sites": [["Hg", "3a", 0, 0, 0], ["Mo", "18f", 0.013, 0.171, 0.395], ["S", "6c", 0, 0, 0.2246], ["S", "18f", 0.0228, 0.3856, 0.2551]], "relaxed_in": "r²SCAN", "starting_structure": "a calculated one from the Materials Cloud three-dimensional crystals database, as copied in the data set Massive Atomic Diversity", "slab": {"atoms": 45, "thickness_A": 13.5, "surface_cell": {"a": 6.56, "b": 9.53, "gamma": 90.0}}}, "ground_state": {"method": "r²SCAN", "program": "dft", "energy_above_hull_meV_per_atom": 37, "magnetic_order": "none"}, "notes_on_the_results": {"notes": ["Relaxing moves Hg atoms by up to 2.9 Å, so the values are of a face that has rearranged, and may no longer end as it was cut."]}, "run_times": {"this_property": ["The learned potential PET-OMat, first guess at the structure, which DFT may not use (15 atoms): 13 s on 4 vCPUs (AMD EPYC).", "The learned potential PET-OMat, screening and relaxations of candidate slabs, 3 runs (at most 112 atoms): from 82 s (1 face) to 6.8 min (13 faces) on 16 vCPUs (AMD EPYC), summing to 11 min.", "r²SCAN relaxation in a fixed cell, 3 runs (cell with vacuum): from 70 s (45 atoms, 24 k-points, 10 steps) to 4.8 min (60 atoms, 18 k-points, 20 steps) on 16 vCPUs, summing to 7.3 min.", "r²SCAN single point, 6 runs: from 30 s (45 atoms, 54 k-points, cell with vacuum) to 90 s (60 atoms, 45 k-points, cell with vacuum) on 16 vCPUs (AMD EPYC), summing to 5.4 min.", "Together these used 6.4 vCPU-hours.", "These runs were for 3 cuts of its faces together."]}}